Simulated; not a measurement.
{"formula": "BaSr4O5", "space_group": "C2/m", "property": "core-level shift in X-ray photoemission", "of": {"line": "Sr 3d", "reference": "strontium, in space group 225"}, "method": {"name": "r²SCAN without spin–orbit coupling, with a core electron taken out of one atom in a supercell of 50 atoms, and the valence electrons relaxed (ΔSCF). Our own script subtracts the reference crystal's result", "program": "VASP 6.6.1, with our DFT code and pydefect 0.10.1 for a charged supercell's images", "known_error": "In our tests on 16 lines of oxides with a gap, 11 shifts were 0.4 to 1.5 eV above the measured ones, by 1.1 on average, and the others, which were Ti's and those of the narrow-gap Bi₂O₂Se, were up to 0.8 below them."}, "notes": ["The hole leaves the supercell charged. The screening part includes a correction of +0.59 eV for its periodic images, with the electrons' permittivity of 3.6 that our DFT code gives in r²SCAN.", "Counted from the valence band's top, as the known error's measurements of such crystals are too, a shift tells as much of that top as of the atom's charge. Counted from the Fermi level, as most spectra are, the line would lie higher by up to that top's real distance from the conduction band. The top is r²SCAN's, whose error differs between kinds of state, so a small shift between two crystals with unlike tops may be the functional's.", "The sites of Sr are numbered as the structure lists them, and a value without a site is the mean over its atoms.", "A positive shift is a higher binding energy than the reference's. The initial-state part is from the level's depth in the ground state, and the screening part is positive where the hole is screened less well than in the reference. Satellites, vibrations and surfaces are left out.", "The level's depth is from the crystal's own cell, and the screening part from two runs of the supercell with the same settings, with the hole and without. There the hole's atom is a species of its own, and the others may have softer PAW files.", "The reference was calculated at its measured structure.", "The remaining notes are on the crystal's structure and ground state.", "The gap in r²SCAN is typically 20 to 30% too narrow, by our tests."], "structure": {"cell": {"a": 12.295, "b": 3.698, "c": 9.095, "beta": 119.55}, "sites": [["Ba", "2a", 0, 0, 0], ["Sr", "4i", 0.1982, 0, 0.7963], ["Sr", "4i", 0.399, 0, 0.5952], ["O", "2c", 0, 0, 0.5], ["O", "4i", 0.2038, 0, 0.309], ["O", "4i", 0.3943, 0, 0.108]], "relaxed_in": "r²SCAN", "starting_structure": "a calculated one from the Alexandria database"}, "values": {"binding_energy_from_the_valence_band_top_eV": 131.06, "binding_energy_shift_eV": -3.14, "initial_state_part_eV": -4.75, "screening_part_eV": 1.61, "binding_energy_from_the_valence_band_top_by_site_eV": {"Sr1": 131.05, "Sr2": 131.08}, "binding_energy_shift_by_site_eV": {"Sr1": -3.15, "Sr2": -3.12}, "initial_state_part_by_site_eV": {"Sr1": -4.76, "Sr2": -4.73}, "screening_part_by_site_eV": {"Sr1": 1.61, "Sr2": 1.61}, "counted_from": "the valence band's top", "reference_counted_from": "the Fermi level"}, "ground_state": {"method": "r²SCAN", "program": "our DFT code", "energy_above_hull_meV_per_atom": 17, "magnetic_order": "none"}, "run_times": {"this_property": ["Our DFT code, r²SCAN DFPT permittivity and Born charges with their ground state (10 atoms, 54 k-points, further k-points of its own for the field's response): 12 s on 16 vCPUs (Intel Xeon).", "pydefect, image-charge correction: 2 s on 4 vCPUs (AMD EPYC).", "Its runs, timed or not, include those on its reference."]}}